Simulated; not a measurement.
{"formula": "Sr5Nb4O15", "space_group": "P-3c1", "property": "relaxed structure and ground state", "method": {"name": "r²SCAN", "program": "dft", "in_general": "The crystal is relaxed with density functional theory in a plane-wave PAW code, using r²SCAN, a meta-GGA functional, with spin. DFT starts from a learned potential's guess (PET-MAD or PET-OMat) where that lies near the starting structure, and from the starting structure too where the guess goes far. A few collinear magnetic orders are tried wherever a moment survives, and the relaxation keeps the starting symmetry unless such an order lowers it. All this is at 0 K, for perfectly ordered crystals, without zero-point energy, spin–orbit coupling, a Hubbard U or long-range dispersion forces."}, "values": {"volume_Å3_per_atom": 13.32, "density_g_per_cm3": 5.45, "formation_energy_eV_per_atom": -3.215, "cohesive_energy_eV_per_atom": 6.44, "band_gap_eV": 3.42, "least_direct_gap_eV": 3.45, "magnetic_order": "none"}, "structure": {"cell": {"a": 5.671, "c": 22.955}, "sites": [["Sr", "2a", 0, 0, 0.25], ["Sr", "4d", "1/3", "2/3", 0.0297], ["Sr", "4d", "1/3", "2/3", 0.3584], ["Nb", "4c", 0, 0, 0.0906], ["Nb", "4d", "1/3", "2/3", 0.1972], ["O", "6f", 0.4571, 0, 0.25], ["O", "12g", 0.1025, 0.3322, 0.4444], ["O", "12g", 0.12, 0.3321, 0.6539]], "relaxed_in": "r²SCAN", "starting_structure": "a measured one from the Crystallography Open Database", "before_relaxation": {"space_group": "P-3c1", "cell": {"a": 5.666, "c": 22.968}, "sites": [["Sr", "2a", 0, 0, 0.25], ["Sr", "4d", "1/3", "2/3", 0.0311], ["Sr", "4d", "1/3", "2/3", 0.3578], ["Nb", "4c", 0, 0, 0.0908], ["Nb", "4d", "1/3", "2/3", 0.1972], ["O", "6f", 0.4639, 0, 0.25], ["O", "12g", 0.1096, 0.3327, 0.4443], ["O", "12g", 0.1252, 0.3339, 0.6535]]}}, "measured": ["Measured at an unlisted temperature: a = 5.666 Å and c = 22.968 Å (Teneze et al., Zeitschrift für Kristallographie - New Crystal Structures 215, 11, 2000; COD 8101224). The relaxed volume is 0.1% larger. In the measured cell, the relaxed fractional coordinates put every atom within 0.04 Å of its measured place."], "notes_on_the_results": {"notes": ["Relaxed Sr₅Nb₄O₁₅: space group P-3c1, 48 atoms in the primitive cell, 13.32 Å³ per atom, 5.45 g/cm³", "Neighbours: Sr1 has 12 O (3 at 2.59, 6 at 2.76 and 3 at 3.08 Å) [SrO₁₂ cuboctahedron]. Sr2 has 12 O (6 at 2.54 to 2.58 and 6 at 3.25 to 3.30 Å) [distorted SrO₁₂ anticuboctahedron]. Sr3 has 12 O (6 at 2.59, 3 at 2.99 and 3 at 3.11 Å) [distorted SrO₁₂ cuboctahedron]. Nb1 has 6 O (3 at 1.85 and 3 at 2.20 Å) [NbO₆ octahedron, uneven bonds, angles 81 to 103°]. Nb2 has 6 O (3 at 1.94 and 3 at 2.05 Å) [NbO₆ octahedron, angles 87 to 96°]. O1 has 2 Nb at 2.05 Å (166° apart) and 4 Sr (1 at 2.59, 2 at 2.99 and 1 at 3.08 Å). O2 has 1 Nb at 1.85 Å and 3 Sr (1 at 2.54, 1 at 2.58 and 1 at 2.59 Å). O3 has 2 Nb at 1.94 and 2.20 Å (162° apart) and 4 Sr (2 at 2.59 to 2.76 and 2 at 3.11 to 3.30 Å). The shortest Sr–Nb distance is 3.48 Å and Sr–Sr 3.55 Å.", "Formation energy: −3.215 eV per atom, from fcc Sr (space group Fm-3m, ferromagnetic in r²SCAN, unlike the real metal; the moments lower it by about 8 meV per atom), bcc Nb (space group Im-3m) and O₂ molecules.", "Magnetism: no moments survive from a start with parallel spins.", "Band gap (r²SCAN): 3.42 eV, indirect, from M to Γ. The least direct gap is 3.45 eV, at Γ."]}, "run_times": {"this_calculation": ["The learned potential PET-MAD, first guess at the structure, which DFT may not use (48 atoms): 15 s on 4 vCPUs (AMD EPYC).", "r²SCAN single point, 2 runs (48 atoms): 29 s (16 k-points, spin-polarised) and 2.7 min (98 k-points) on 4 vCPUs.", "r²SCAN relaxation (48 atoms, 16 k-points, 6 steps): 27 s on 4 vCPUs (Intel Xeon 6975P-C).", "r²SCAN single point with band energies, 3 runs (48 atoms, 16 k-points): from 10 s (bands at 6 k-points) to 19 s (bands at 34 k-points) on 16 vCPUs (AMD EPYC), summing to 41 s.", "Together these used 26 vCPU-minutes."]}}